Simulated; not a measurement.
{"formula": "WHBr6", "space_group": "P-1", "property": "Bader charges", "method": {"name": "r²SCAN+U+rVV10 (U = 3 eV on W), with Bader's analysis of the density", "program": "our DFT code", "known_error": "In our tests on over 100 crystals, our DFT code's and VASP's mean charges of an element differed by 0.01 e in the median, and by about 0.3 e at most, in perchlorates, where our DFT code's match a calculation with all the electrons."}, "notes": ["Sites are numbered by element in the order of the structure's list, and are given only where an element's atoms differ by 0.05 e or more.", "A Bader charge is not an oxidation state: in a salt it's usually smaller, and in an alloy it also counts how the atoms share the space.", "Our own script averages the atoms' charges, and gives any maximum of the density on a bond between two like atoms of a non-metal or metalloid to those atoms.", "The values leave out spin–orbit coupling.", "The remaining notes are on the crystal's structure and ground state.", "The magnetic orders were compared without spin–orbit coupling, which is strong on W, and can change which is lowest.", "r²SCAN+U+rVV10 can choose the wrong magnetic order, or give one to a crystal that really has none."], "caution": "The crystal's structure or ground state is in some doubt; see the notes after the results.", "values": {"mean_charges_e": {"W": 1.99, "H": 0.29, "Br": -0.38}, "charges_of_unlike_sites_e": {"Br1": -0.41, "Br2": -0.41, "Br3": -0.32}, "mean_basin_volumes_Å3": {"W": 13.3, "H": 3.5, "Br": 33.5}}, "structure": {"cell": {"a": 6.492, "b": 6.447, "c": 6.922, "alpha": 91.15, "beta": 115.12, "gamma": 119.69}, "sites": [["W", "1a", 0, 0, 0], ["H", "1d", 0.5, 0, 0], ["Br", "2i", 0.1424, 0.235, 0.7545], ["Br", "2i", 0.1649, 0.3923, 0.247], ["Br", "2i", 0.4779, 0.0745, 0.2251]], "relaxed_in": "r²SCAN+U+rVV10 (U = 3 eV on W)", "starting_structure": "a calculated one from the Alexandria database"}, "ground_state": {"method": "r²SCAN+U+rVV10", "program": "our DFT code", "energy_above_hull_meV_per_atom": 23, "magnetic_order": "antiferromagnetic"}, "notes_on_the_results": {"notes": ["The remaining notes are on the crystal's structure and ground state.", "The gap in r²SCAN+U+rVV10 may be too narrow, but a U on Mo or W can also open a gap in a crystal that is really a metal."]}, "run_times": {"this_property": ["Our DFT code, r²SCAN+U+rVV10 single point with Bader charges (16 atoms, 108 k-points, spin-polarised): 55 s on 16 vCPUs (Intel Xeon)."]}}